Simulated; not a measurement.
{"formula": "LaAu2Sn", "space_group": "P6_3/mmc", "property": "phonon-limited electrical resistivity", "method": {"name": "An attempt at harmonic phonons and their coupling to the electrons by linear response in r²SCAN, without spin–orbit coupling, and then at the Boltzmann equation, whose result our own script scales to the converged plasma energy", "program": "dft", "known_error": "In our tests, several metals that have been made had an imaginary phonon in PBEsol, and of the 48 that didn't, three had one in r²SCAN."}, "notes": ["The DFT code relaxed the crystal again in r²SCAN, where its volume is the same. Linear response gave its harmonic phonons and their coupling to the electrons, on a mesh that stands for a supercell 14 Å wide. The electrons' smearing of 0.4 eV, with which the phonons were calculated, can hide a weak charge-density wave. For the sums over the Fermi surface, the phonons and their coupling were interpolated onto a much denser mesh.", "Spin–orbit coupling is left out, which may matter with Au."], "caution": "Some of these results are doubtful; see the notes after them.", "values": {"resistivity_300K_microohm_cm": null}, "structure": {"cell": {"a": 4.76, "c": 9.847}, "sites": [["La", "2c", "1/3", "2/3", 0.25], ["Au", "4f", "1/3", "2/3", 0.5975], ["Sn", "2a", 0, 0, 0]], "relaxed_in": "r²SCAN", "starting_structure": "a calculated one from the Open Quantum Materials Database"}, "ground_state": {"method": "r²SCAN", "program": "dft", "energy_above_hull_meV_per_atom": 1, "magnetic_order": "none"}, "notes_on_the_results": {"notes": ["No value is given. Its phonons are all real on one set of meshes, but weren't settled on earlier ones, and no wider mesh has confirmed them. There were 2 runs, in which the phonons' mesh, the k-points and the Fermi surface's mesh stood for supercells of the following widths. At 14, 29 and 86 Å, a calculated phonon was imaginary, at 1.8i meV, and λ was 0.85. At 14, 43 and 86 Å, λ was 0.85. No larger mesh was tried, by our limits on a calculation's memory and time.", "The run's numbers follow all the same. They may be far off.", "By the Boltzmann equation, phonons give a perfect crystal 55.9 μΩ cm at 300 K, as the inverse of its mean conductivity. It is 44.4 in the plane of a and b, and 116 along c.", "Carriers, in r²SCAN: a plasma energy of 4.32 eV, 0.50 states per eV per atom at the Fermi level, and a root mean square speed of 0.59 × 10⁶ m/s. The plasma energy is a root mean square over directions. It is 4.84 in the plane of a and b, and 3.02 along c.", "Scattering: λ = 0.85, and λ_tr = 0.92 with each collision counted by how much it turns the current. Half of λ_tr comes from phonons under 5.0 meV. The lifetime, by Drude's formula, is 4.70 fs.", "In μΩ cm, the resistivity is 1207 λ_tr over the square of the plasma energy in eV, times 0.99 for how fully 300 K excites the phonons, and times 0.95 for the rest: the current favours the states that scatter least, and the bands change within kT of the Fermi level. With only the temperature and the phonons' excitation changed, as in Ziman's formula, it rises by 0.338% per K at 300 K, and falls to 13.0 μΩ cm at 77 K, where that formula errs high. Half of the resistivity at 77 K comes from phonons under 4.7 meV.", "The mean free path, weighted by the current, is 3.52 nm. A square wire 8 nm wide along a, the best of three directions at right angles, would have 59.7 μΩ cm, if its walls scatter every electron diffusely. Wires in other directions may differ: in our two tests on cubic metals, they gave up to 7% more in NiAl, and about twice as much in ReO₃.", "By Drude's formula, the resistivity is scaled from the plasma energy on the Fermi surface's mesh to the converged one. The mean free path isn't scaled, and its change with the mesh isn't given. With an eighth of the points on the mesh for the Fermi surface, the resistivity comes out within 1%, and the wire's differs by 1%. The full mesh's density of states is within 3% of the converged one. These numbers are from the run at 14, 43 and 86 Å. At q = (0.5, 0, 0) and q = (0.5, 0, 0.5) in the reciprocal axes of the cell that is given, where a distortion would double the primitive cell, the phonons are merely interpolated, so an instability there could be missed."]}, "run_times": {"this_property": ["r²SCAN single point, 2 runs (8 atoms): 7 s (75 k-points) and 15 s (605 k-points) on 4 vCPUs (Intel Xeon).", "r²SCAN relaxation (8 atoms, 256 k-points, 3 steps): 14 s on 4 vCPUs (Intel Xeon).", "r²SCAN DFPT electron–phonon coupling with its ground state, Boltzmann resistivity and Eliashberg equations, 2 runs (8 atoms, 18-point q-mesh, 3,888-point fine k- and q-mesh): 7.1 min (144 k-points) and 8.1 min (486 k-points) on 60 vCPUs (Intel Xeon).", "Together these used 15 vCPU-hours."]}}